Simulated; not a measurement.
{"formula": "C8H14CdO12", "space_group": "P-1", "property": "relaxed structure and formation energy", "method": {"name": "r²SCAN+rVV10", "program": "dft", "known_error": "On molecular and organic crystals with hydrogen in our tests, none with a Hubbard U, it put 14 formation energies 0.1 eV per atom below their measured enthalpies, and made volumes 5% too small, on average. Its competing phases and elements may have used any of our builds. Put on one zero, their energies agreed within 0.13 meV per atom in nine of ten, but about one magnetic run in fifty ended in another state."}, "notes": ["The hull is built from a list of measured and predicted phases of these elements, in the same method. Most of those were relaxed by a learned potential and then loosely by DFT, which in a few left the potential's cell as it was.", "The formation energy leaves out zero-point energy, which matters with so much hydrogen.", "The cohesive energy is relative to free atoms, and not to free molecules.", "An organic compound can lie far above the hull and still keep, since its bonds change only over high barriers.", "The groups are judged by their atoms' distances, and leave out bonds to metals.", "A label such as H1 counts that element's sites, in the structure's order.", "The formation energy is relative to hcp Cd, H₂ molecules, graphite and O₂ molecules.", "Our list of phases has no other structure of this formula, so none was compared.", "In a crystal of molecules, the gap in r²SCAN+rVV10 was typically 35 to 45% narrower than by G₀W₀ in our tests."], "values": {"formation_energy_eV_per_atom": -0.856, "energy_above_hull_meV_per_atom": 124, "cohesive_energy_eV_per_atom": 4.57, "band_gap_eV": 3.21, "gap_is_direct": false, "least_direct_gap_eV": 3.24, "density_g_per_cm3": 2.17, "volume_Å3_per_atom": 9.04, "magnetic_order": "none", "covalent_groups_of_non_metals_per_formula_unit": {"C4H3O4": 2, "H2O": 4}, "dimensions_of_bonding": 0, "is_polar": false, "nearest_neighbours_Å": {"H–O": 0.98, "H–C": 1.09, "C–O": 1.24, "Cd–O": 2.24}, "neighbours": {"Cd": "6 O (2 at 2.24, 2 at 2.29 and 2 at 2.34 Å) [CdO₆ octahedron, angles 79 to 101°]", "H1 and H6": "1 C at 1.09 Å", "H2": "1 O at 0.98 Å, facing 1 O at 1.73 Å (O–H···O 168°)", "H3": "2 O at 1.11 and 1.29 Å (175° apart)", "H4, H5 and H7": "1 O at 0.98 Å, facing 1 O at 1.77 to 1.82 Å (O–H···O 159 to 174°)", "C1 and C4": "2 O at 1.24 to 1.29 Å (121 to 123° apart) and 1 C at 1.48 to 1.49 Å", "C2 and C3": "1 H at 1.09 Å and 2 C at 1.34 to 1.49 Å (C–C–C 130°)", "O1": "1 C at 1.25 Å and 1 Cd at 2.34 Å (C–O–Cd 124°)", "O2": "1 H at 1.11 Å and 1 C at 1.29 Å", "O3": "1 C at 1.24 Å", "O4 and O5": "2 H at 0.98 Å (106 to 107° apart) and 1 Cd at 2.24 to 2.29 Å", "O6": "1 C at 1.28 Å and 1 H at 1.29 Å"}, "lowest_mixture_of_other_formulas": [{"formula": "H2O", "space_group": "R-3", "share_of_atoms": 0.6, "formation_energy_eV_per_atom": -1.067, "structure_is_from": "the Materials Project"}, {"formula": "C", "share_of_atoms": 0.171}, {"formula": "CdCO3", "space_group": "R-3c", "share_of_atoms": 0.143, "formation_energy_eV_per_atom": -1.547, "structure_is_from": "the Materials Project"}, {"formula": "CO2", "space_group": "Pa-3", "share_of_atoms": 0.086, "formation_energy_eV_per_atom": -1.384, "structure_is_from": "the Materials Project"}], "energy_above_that_mixture_meV_per_atom": 124}, "structure": {"cell": {"a": 5.252, "b": 7.191, "c": 9.396, "alpha": 110.02, "beta": 107.37, "gamma": 89.34}, "sites": [["Cd", "1a", 0, 0, 0], ["H", "2i", 0.2073, 0.733, 0.2943], ["H", "2i", 0.2291, 0.3601, 0.0127], ["H", "2i", 0.2529, 0.3633, 0.5168], ["H", "2i", 0.3381, 0.7181, 0.0329], ["H", "2i", 0.397, 0.3616, 0.1826], ["H", "2i", 0.3675, 0.9047, 0.5718], ["H", "2i", 0.5162, 0.9183, 0.1445], ["C", "2i", 0.0482, 0.8286, 0.6466], ["C", "2i", 0.0843, 0.7168, 0.3648], ["C", "2i", 0.1745, 0.8163, 0.5227], ["C", "2i", 0.1667, 0.4182, 0.7342], ["O", "2i", 0.1695, 0.9388, 0.7864], ["O", "2i", 0.1801, 0.2676, 0.3881], ["O", "2i", 0.2107, 0.4837, 0.8811], ["O", "2i", 0.2715, 0.2789, 0.08], ["O", "2i", 0.3412, 0.8457, 0.1172], ["O", "2i", 0.3236, 0.4652, 0.6673]], "relaxed_in": "r²SCAN+rVV10", "before_relaxation": {"source": "a measured one from the Crystallography Open Database", "space_group": "P-1", "cell": {"a": 5.409, "b": 7.422, "c": 9.424, "alpha": 110.15, "beta": 105.13, "gamma": 92.3}, "sites": [["Cd", "1a", 0, 0, 0], ["H", "2i", 0.1918, 0.7342, 0.3134], ["H", "2i", 0.243, 0.355, 0.029], ["H", "2i", 0.2826, 0.3843, 0.566], ["H", "2i", 0.324, 0.752, 0.036], ["H", "2i", 0.337, 0.335, 0.161], ["H", "2i", 0.3366, 0.8824, 0.5613], ["H", "2i", 0.45, 0.905, 0.132], ["C", "2i", 0.0435, 0.833, 0.6521], ["C", "2i", 0.0798, 0.7199, 0.37], ["C", "2i", 0.1696, 0.8159, 0.5259], ["C", "2i", 0.1709, 0.4065, 0.728], ["O", "2i", 0.1673, 0.9434, 0.7893], ["O", "2i", 0.1781, 0.2581, 0.38], ["O", "2i", 0.2145, 0.4723, 0.872], ["O", "2i", 0.2544, 0.2843, 0.0842], ["O", "2i", 0.3291, 0.854, 0.1053], ["O", "2i", 0.3333, 0.4478, 0.6612]]}}, "measured": ["The calculation began from the structure of COD 2205490 (Liu, Acta Crystallographica E, 2005, doi:10.1107/S1600536805007208)."], "notes_on_the_results": {"notes": ["DFT reaches this structure both by itself and after a learned potential has taken the relaxation's first steps. No distortion of lower symmetry was looked for, except any that an order of spins or orbitals brings, so the crystal may be unstable against one.", "Its volume ends 7% smaller than in the measured structure from which it began. The calculation leaves out thermal and zero-point expansion.", "The strongest bonds, judged by their lengths, form separate CdH₁₄C₈O₁₂ groups, and the shortest contact between those is H–O at 1.73 Å. Between atoms other than H it is O–O at 2.70 Å.", "No moments survive from a start with parallel spins.", "The band gap is indirect, from the zone-boundary point k = (0, 0.5, 0) to Γ. The least direct gap lies at Γ. Here k is in the reciprocal axes of the conventional cell."]}, "run_times": {"relaxation_and_ground_state": ["The learned potential PET-MAD, first guess at the structure, which DFT may not use (35 atoms): 30 s on 4 vCPUs (AMD EPYC).", "r²SCAN+rVV10 single point, 2 runs (35 atoms, 45 k-points, spin-polarised): 6 to 16 s each on 16 vCPUs (AMD EPYC).", "r²SCAN+rVV10 relaxation, 4 runs (35 atoms): from 10 s (140 k-points, 2 steps) to 42 s (45 k-points, 16 steps) on 16 vCPUs (AMD EPYC), summing to 83 s.", "r²SCAN+rVV10 single point with band energies, 2 runs (35 atoms, 45 k-points): 7 s (bands at 29 k-points) and 10 s (bands at 149 k-points) on 16 vCPUs (AMD EPYC).", "Together these used 35 vCPU-minutes."]}}